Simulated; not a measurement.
{"formula": "Ba2CdTe2F2", "space_group": "P-4m2", "property": "spin–orbit splittings at the band edges", "method": {"name": "r²SCAN with spin–orbit coupling", "program": "dft", "known_error": "In our tests on 11 semiconductors with no atom heavier than tellurium, r²SCAN's split-off energies were typically 5% under the measured ones (in Carrier and Wei, arXiv:cond-mat/0403409), while its gaps are usually too narrow, and its spin splittings have had only one test against measurement (Sakano et al., arXiv:1205.3005)."}, "notes": ["The bands, and so the gap, were made self-consistent with spin–orbit coupling, with no atom moved.", "The remaining notes are on the crystal's structure and ground state.", "The gap in r²SCAN+rVV10 is typically 20 to 30% too narrow, by our tests.", "With spin–orbit coupling a gap in r²SCAN+rVV10 is usually too narrow, so it needn't be nearer the real one than the gap without."], "caution": "Some of these results are doubtful; see the notes after them.", "values": {"r²SCAN_gap_without_the_coupling_eV": 2.24, "r²SCAN_gap_with_the_coupling_eV": 2.01, "valence_top_at": "Γ", "conduction_bottom_at": "Γ", "valence_spin_splitting_meV": 0, "valence_spin_splitting_coefficient_α_eV_Å": 0.13, "conduction_spin_splitting_meV": 8, "conduction_spin_splitting_coefficient_α_eV_Å": 0.26}, "structure": {"cell": {"a": 4.494, "c": 9.688}, "sites": [["Ba", "2g", 0, 0.5, 0.3542], ["Cd", "1a", 0, 0, 0], ["Te", "2g", 0, 0.5, 0.82], ["F", "1c", 0.5, 0.5, 0.5], ["F", "1d", 0, 0, 0.5]], "relaxed_in": "r²SCAN+rVV10", "starting_structure": "a calculated one from the Open Quantum Materials Database"}, "ground_state": {"method": "r²SCAN+rVV10", "program": "dft", "energy_above_hull_meV_per_atom": 0, "magnetic_order": "none"}, "notes_on_the_results": {"notes": ["Without the coupling, the valence edge at Γ has three levels within 645 meV. With it, the second pair of levels there lies 306 meV lower than the first, and the third 952 meV lower. The closest fit to one threefold level has a split-off energy of 546 meV. That doesn't count as a value, since levels so far apart may be unrelated, and fit by chance.", "Without the coupling, the conduction edge isn't a threefold level that lies clear of the other bands, so it gets no split-off energy.", "Spins at the valence edge: the band's two branches lie within 1 meV of each other. Near Γ they part by 2αk, with a linear coefficient α of 0.13 eV Å across [0 0 1] and next to nothing along it. The two branches carry next to no spin.", "Spins at the conduction edge: the band's two branches lie 7.5 meV apart. The edge lies 0.015 Å⁻¹ from Γ, where time reversal makes them meet, and under 1 meV lower than the band there. Near Γ they part by 2αk, with a linear coefficient α of 0.26 eV Å across [0 0 1] and next to nothing along it. The spins turn the opposite way to k as k goes round the point, in Dresselhaus's pattern. Their component along any one axis makes up at most 50% of their squared length, with each direction of k weighted by its splitting squared. Rashba's pattern makes up 0% of the spins' squared length, with the same weights."]}, "run_times": {"this_property": ["r²SCAN single point, 2 runs (7 atoms): 5 s (75 k-points) and 7 s (196 k-points) on 4 vCPUs (AMD EPYC).", "r²SCAN single point with band energies, 2 runs (7 atoms, 75 k-points): 13 s (bands at 3 k-points) and 30 s (bands at 58 k-points) on 4 vCPUs (Intel Xeon).", "r²SCAN+SOC single point with band energies (7 atoms, 75 k-points, with a search for the band edges over many further k-points): 26 s on 16 vCPUs (Intel Xeon).", "Together these used 11 vCPU-minutes."]}}